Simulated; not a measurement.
{"formula": "Ba2TiO4", "space_group": "P2_1/c", "property": "point defect", "of": {"defect": "F on O's site", "site": ["O", "4e", 0.2791, 0.0091, 0.5655]}, "method": {"name": "HSE06 supercell at one k-point, with the atoms relaxed from where r²SCAN left them after a search in PBEsol, and corrected for its size, with r²SCAN's changes of energy in a larger supercell of 112 atoms", "program": "VASP 6.6.1, with our DFT code for the band gap and the permittivities, and pydefect 0.10.1 for the correction", "known_error": "Twenty donors' levels were 0.13 eV from measured ones on average, but the eight deeper than 0.1 eV were 0.3 off and the worst 1.2; those tests had no larger supercell and no relaxation in the hybrid."}, "notes": ["The study in r²SCAN has these doubts. A charge more negative than −1 would be unusual for this defect, and isn't counted. Its last electrons may be trapped on the host's atoms beside it. Whether a charge more negative than −1 is stable isn't known, since that turns on an energy that this method can't give. The hybrid started only from its structures, so a level beside a charge of −2 isn't settled here either.", "Only the nearest neighbours are listed, so longer bonds may be left out. An element's sites are numbered in the order in which the structure lists them.", "The remaining notes are on the crystal's structure and ground state.", "In a wide-gap oxide of Ti, V, Nb, Ta, Mo or W, the gap in r²SCAN is typically 0 to 15% below the measured edge of absorption, by our tests."], "caution": "Some of these results are doubtful; see the notes after them.", "values": {"host_band_gap_eV": 5.76, "stable_charges": [1, 0, -1], "further_charges_may_be_stable": true, "transition_levels": [{"charges": "+1/0", "above_valence_band_eV": 4.5, "below_conduction_band_eV": 1.27}, {"charges": "0/-1", "above_valence_band_eV": 5.24, "below_conduction_band_eV": 0.52}], "capture_of_a_carrier": {"charge_before": 0, "captures": "hole", "zero_phonon_line_eV": 4.5, "relaxation_energy_eV": 1.51, "mean_phonon_energy_meV": 59, "huang_rhys_factor": 25.7, "classical_barrier_to_nonradiative_capture_eV": 1.47, "emission_peak_if_radiative_eV": 2.99, "emission_width_at_300_K_eV": 0.78}}, "structure": {"cell": {"a": 6.148, "b": 7.682, "c": 11.873, "beta": 117.45}, "sites": [["Ba", "4e", 0.0251, -0.0011, 0.3007], ["Ba", "4e", 0.3069, 0.1594, 0.0743], ["Ti", "4e", 0.3434, 0.72, 0.0828], ["O", "4e", 0.1424, 0.6755, 0.6375], ["O", "4e", 0.2591, 0.6813, 0.4281], ["O", "4e", 0.2791, 0.0091, 0.5655], ["O", "4e", 0.3336, 0.2397, 0.8116]], "relaxed_in": "r²SCAN", "starting_structure": "a measured one from the Crystallography Open Database"}, "ground_state": {"method": "r²SCAN", "program": "our DFT code", "energy_above_hull_meV_per_atom": 0, "magnetic_order": "none"}, "notes_on_the_results": {"notes": ["Charges from +1 to −3 were calculated, in a supercell of 56 atoms whose images lie 9.8 Å apart. There, at one mean-value k-point, away from Γ, VASP relaxed 52 defect structures with PBEsol, and then, with r²SCAN, the best at each charge that the defect held. A relaxation stops, often at its first step in the second functional, once it is predicted to gain under 4 meV more in the first or 8 meV in the second, and that gain is counted. One that runs out of steps may have up to 50 meV left. The size correction (after Kumagai and Oba) uses a static permittivity of 13.0 to 16.5 by axis. Each of three sites of O had its own search through the charges. The numbers here are for the site O3, on which the defect costs least in r²SCAN, to within 0.05 eV, at a charge of 0. Of the four sites that O has, only three were calculated.", "VASP then relaxed the perfect cell and five of the defect's structures in HSE06, on the same lattice. The perfect cell's atoms moved by up to 0.03 Å, which gained 0.06 eV, and the defect's structures were given the same moves beforehand. The valence-band top is the perfect cell's highest level, moved by r²SCAN's step from its k-point to the true top. The gap of 5.76 eV is HSE06's by our DFT code on r²SCAN's structure, plus the 0.03 eV by which relaxing widened it at the cell's k-point.", "With r²SCAN, VASP also relaxed the states that are stable or nearly so in a larger supercell, of 112 atoms whose images lie 13.1 Å apart, and corrected them likewise. That changed their energies by −0.03 eV at +1, −0.01 eV at 0, −0.01 eV at −1, −0.06 eV at −2 and −0.04 eV at −3. HSE06 wasn't run in that cell, and its energies at those charges are given the same changes.", "As the Fermi level rises through the gap, the defect's charge seems to go from +1 to 0, then −1, then −2. (+1/0) lies 4.50 eV above the valence-band top and 1.27 eV below the conduction-band bottom. (0/−1) lies 5.24 eV above the valence-band top and 0.52 eV below the conduction-band bottom. (−1/−2) isn't settled, and came out 5.57 eV above the valence-band top and 0.20 eV below the conduction-band bottom.", "Counting from the valence-band top, the study from r²SCAN's energies, in HSE06's gap of 5.73 eV on r²SCAN's structure, has (+1/0) at 4.57 eV; (0/−1) at 5.12 eV; (−1/−2) at 5.60 eV. Not all of that study's levels are settled.", "At a charge of +1, it has 1 Ti at 1.90 Å and 1 Ba at 2.63 Å, where O had 1 Ti at 1.78 Å and 1 Ba at 2.55 Å. At a charge of 0, with one unpaired electron and 85% of the atoms' spin on one Ti, it has 1 Ti at 2.05 Å and 2 Ba at 2.60 to 2.68 Å, where O had 1 Ti at 1.78 Å and 2 Ba at 2.55 to 2.78 Å, and lies 0.8 Å off the site. At a charge of −1, it has 1 Ti at 2.09 Å and 3 Ba at 2.58 to 2.74 Å, where O had 1 Ti at 1.78 Å and 1 Ba at 2.55 Å, and lies 1.5 Å off the site. At a charge of −2, with one unpaired electron and 81% of the atoms' spin on two Ti, it has 1 Ti at 2.08 Å and 3 Ba at 2.60 to 2.74 Å, where O had 1 Ti at 1.78 Å and 1 Ba at 2.55 Å, and lies 1.4 Å off the site.", "The defect's own relaxation in HSE06 gained 0.03 eV at +1, 0.06 eV at 0, 0.03 eV at −1, 0.18 eV at −2 and 0.20 eV at −3.", "At a charge of 0 the defect can capture a hole from the valence-band top, which frees 4.50 eV. The atoms then move, by 4.5 amu^½ Å in mass-weighted distance, and give 1.51 eV to phonons, so the emission peaks at 2.99 eV. Of that relaxation, 0.37 eV is the correction for the cell's size, mostly for the ions' polarisation beyond it. The motion and its forces are only those within the cell. By the forces that set off that motion, the phonons' mean energy is 59 meV, and so the Huang–Rhys factor is 26. That makes the band 0.70 eV wide at half its height in the cold, and 0.78 eV at 300 K. The two states' parabolas cross 1.5 eV up, which is the classical barrier to capture without light. Any error in HSE06's gap passes into these energies. Stiff modes rule the phonons' mean energy, so the Huang–Rhys factor is a lower bound. In our one test, HSE06 put the emission of C in GaN 0.6 eV too low.", "That near the conduction-band bottom, and at so high a charge, (−1/−2) may not lie in the gap at all, given the error of the correction for the cell's size.", "The levels on the other sites are only for information, and are from r²SCAN's energies in the first supercell, counted from HSE06's valence-band top. On O4 it costs 0.12 eV more in mid-gap, and has (+1/0) at 4.58 eV; (0/−1) at 5.27 eV; (−1/−2) at 5.66 eV. On O1 it costs 0.15 eV more in mid-gap, and has (+1/0) at 4.44 eV; (0/−1) at 5.22 eV.", "In the study in r²SCAN, the last electron at a charge of −1 is bound hardly more deeply, if at all, than one that traps itself in the perfect crystal, which gains 0.67 eV with its self-interaction avoided. So it may belong or pass to the host, and that charge may not be stable. In such a compound of Ti, HSE06's gap may be too wide as well as too narrow, and the levels' depths err with it."]}, "run_times": {"this_property": ["Our DFT code, r²SCAN single point (28 atoms, 24 k-points): 14 s on 4 vCPUs (AMD EPYC).", "Our DFT code, HSE06 single point with band energies (28 atoms, 12 k-points, bands at 7 k-points): 4.8 min on 16 vCPUs (AMD EPYC).", "Our DFT code, r²SCAN single point with band energies (28 atoms, 40 k-points, bands at 4 k-points): 10 s on 16 vCPUs (AMD EPYC).", "Our DFT code, r²SCAN DFPT Γ-point phonons, permittivity and Born charges with their ground state (28 atoms, 24 k-points, further k-points of its own for the field's response): 1.8 min on 16 vCPUs (AMD EPYC).", "pydefect, finite-size charge corrections, 64 runs: 2 to 3 s each on 4 vCPUs, summing to 2.2 min.", "Its runs, timed or not, include those on the perfect crystal, and the semilocal search for the defect's structures."]}}